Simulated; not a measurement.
{"formula": "MgAlO(PO4)", "space_group": "P2_1/c", "property": "band gap under pressure", "method": {"name": "r²SCAN, from cells of slightly less and more volume with the shape and atoms relaxed, at 0 K", "program": "dft", "known_error": "In our tests of r²SCAN on nine mostly stiff crystals without moments, the gap's dE/d ln V was on average 1.0 eV from the measured one and its dE/dP 7 meV per GPa, though a soft crystal's error per GPa can be many times that."}, "notes": ["The remaining notes are on the crystal's structure and ground state.", "The gap in r²SCAN is typically 20 to 30% too narrow, by our tests."], "values": {"gap_slope_with_pressure_meV_per_GPa": 45.2, "gap_slope_with_log_volume_eV": -4.05, "least_direct_gap_slope_with_log_volume_eV": -4.79, "hydrostatic_bulk_modulus_GPa": 89.6}, "structure": {"cell": {"a": 7.111, "b": 10.342, "c": 5.454, "beta": 98.51}, "sites": [["Mg", "4e", 0.0154, 0.1421, 0.1162], ["Al", "4e", 0.36, 0.1747, 0.5573], ["P", "4e", 0.2188, 0.5983, 0.9327], ["O", "4e", 0.0857, 0.6846, 0.0599], ["O", "4e", 0.1107, 0.5457, 0.688], ["O", "4e", 0.2688, 0.2191, 0.2554], ["O", "4e", 0.2853, 0.015, 0.6069], ["O", "4e", 0.3914, 0.6768, 0.8819]], "relaxed_in": "r²SCAN", "starting_structure": "a calculated one from the Materials Project"}, "ground_state": {"method": "r²SCAN", "program": "dft", "energy_above_hull_meV_per_atom": 0, "band_gap_eV": 5.88, "magnetic_order": "none"}, "notes_on_the_results": {"notes": ["With 2% less and more volume (steps of 0.02 in ln V), and the shape and atoms relaxed, the pressure changes by +1.85 and −1.74 GPa, which is a bulk modulus of 89.6 GPa. Each 1% of volume changes a by 0.24%, b by 0.35% and c by 0.43%, and the angles too.", "The r²SCAN gap changes by +79 meV when squeezed and by −83 meV when stretched, so dE/d ln V is −4.05 eV and dE/dP is 45.2 meV per GPa.", "The least direct gap changes by +92 meV when squeezed and by −99 meV when stretched, so its dE/d ln V is −4.79 eV and its dE/dP is 53.4 meV per GPa."]}, "run_times": {"this_property": ["r²SCAN relaxation in a fixed cell, 7 runs (32 atoms, 108 k-points): from 23 s (2 steps) to 78 s (5 steps) on 16 vCPUs (AMD EPYC), summing to 4.3 min.", "r²SCAN single point with band energies, 3 runs (32 atoms, bands at 35 k-points): from 11 s (36 k-points) to 20 s (24 k-points) on 16 vCPUs (AMD EPYC), summing to 42 s.", "Together these used 81 vCPU-minutes."]}}